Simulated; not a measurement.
{"film": "amorphous WO₃", "guest": "Ir", "method": "Plane-wave PAW DFT in our DFT code, at Γ, in fixed periodic cells with one added atom of the guest. Many starts were proposed by a learned potential, and r²SCAN found every structure here, with a cutoff of 330 eV, coarse grids and a held total spin. Energies are single points at those structures, with a free spin and the program's search for lower electronic states, in r²SCAN, r²SCAN+rVV10 and PBEsol at 570 eV, and in HSE06 and DD-PBE0 at 510 eV. (The cutoffs are smooth, and the program's warnings quote their upper ends, 10% higher.) Another method may prefer another site, spin or path than r²SCAN's. DD-PBE0 is PBE0 with 1/ε∞ of exact exchange, here 0.29. A full shell with a wide gap was tested for a magnetic state only in r²SCAN. There is no spin–orbit coupling, and no thermal or zero-point term. A cell's highest filled and lowest empty Kohn–Sham levels are given where they lie at the guest, shifted for its images, which can put them outside the gap.", "cells": "The film is modelled by 6 periodic cells, with no surface, which were chosen from 7 for a low energy and a wide gap. First the learned potential PET-MAD-S 1.6 quenched them from the melt at a median rate of about 70 K/ps, with springs to keep hot anions from pairing. r²SCAN, in an earlier build of our DFT code, then aged each by keeping whichever of over 100 local disturbances lowered it, and r²SCAN+rVV10 relaxed it to zero stress. The cells that are wide enough to use are open ones, with large voids and many terminal O. This record uses 2 of them.", "check_against_measurements": "We found no measured energy of solution or charge level to check these against. Ten ions' bonds in silica, two silicate glasses and As₂Se₃ were a mean of 3.7% from those in X-ray absorption, and mostly too long, which missed our mark of 3%. The measured ions have compensating charges nearby, which these lack, and six are in a glass of another composition.", "known_errors": "Cells scatter by a median 0.14 eV, and in 10 trials another seed's first search moved the stablest energy by a mean of 0.15 eV (each about 6% of a typical one), and at worst by 0.65 eV. In cells four times as large, 9 energies at charge +1 moved by a mean of 0.02 eV (about 1%), 16 at +2 by 0.10 eV (2%), and 10 at higher charges by 0.25 eV (5%), and at worst by 0.53 eV. About a tenth of charged sites have a potential that is centred away from the guest, and can be further off. VASP's r²SCAN, at the same structures, differed from 21 energies of solution by a mean of 0.04 eV (1.5%). A search twice as hard found a site over 0.1 eV lower for 16 of 81 charges, and ended that much higher for 3. Real films have rarer and deeper sites, and other defects, than a few small cells do, and their density may differ.", "film_alone": {"atoms_in_a_cell": {"O": 81, "W": 27}, "density_g_per_cm3": 5.0, "gap_at_Γ_eV": {"r²SCAN": 2.71, "r²SCAN+rVV10": 2.71, "PBEsol": 2.35, "HSE06": 3.7, "DD-PBE0": 4.81}}, "definitions": "An energy of solution is that of moving one atom from its own crystal (fcc Ir, relaxed in each semilocal method on a dense mesh), or from the vacuum, to the lowest site found in a cell. Any electrons go to or from the middle of that method's gap. A real contact sets another Fermi level, and each eV higher adds the charge × 1 eV, so a negative energy needn't mean that the metal dissolves. A charge is the whole cell's, and needn't be the guest's oxidation state. Its images are corrected by Kumagai and Oba's scheme. Charges from −1 to +3 were tried. A learned potential relaxed over 100 starts in a cell, in its voids and its bonds, and at each charge r²SCAN relaxed the lowest few and some others. In cell 1 r²SCAN also started from low sites found there for In, Cu and Ru. In cell 2 r²SCAN also started from low sites found there for Ga, Cu and Ru. The guest replaces no atom, so a slow reaction with the film could end lower. A charge has values only if r²SCAN leaves no loose electron, hole or spin in the film in at least half of the cells, though the film's own bonds may take up or give a pair of electrons. A level under 0 or over the gap lies in a band. Two of the film's atoms count as bonded up to 0.33 Å over their covalent radii's sum, unless both are Si, Ge, B or P and they share two or more N, O or C neighbours. A bond is listed as broken or made only if their distance also changes by over 0.5 Å, and a metal's contacts with metals, Si or Ge aren't listed.", "stablest_charge_at_mid-gap": {"r²SCAN": "+3", "r²SCAN+rVV10": "+3", "PBEsol": "+3", "HSE06": "+3", "DD-PBE0": "+3"}, "its_mean_energy_of_solution_eV": {"from_its_crystal": {"r²SCAN+rVV10": -1.17, "PBEsol": -0.99}, "from_the_free_atom": {"r²SCAN": -8.64, "r²SCAN+rVV10": -8.74, "PBEsol": -9.36, "HSE06": -9.28, "DD-PBE0": -9.37}}, "references'_moments_μB": {"the_free_atom": 3.0}, "mean_charge_levels_over_the_valence_edge_eV": {"r²SCAN": {"+3/+2": 2.42, "+2/+1": 2.47}, "r²SCAN+rVV10": {"+3/+2": 2.3, "+2/+1": 2.46}, "PBEsol": {"+3/+1": 2.04}, "HSE06": {"+3/+1": 3.47}, "DD-PBE0": {"+3/+1": 4.17}}, "methods_agree_on": {"the_stablest_charge": true, "the_sign_from_its_crystal": true, "the_sign_from_the_free_atom": true}, "by_charge": {"+1": {"mean_from_its_crystal_eV": {"r²SCAN+rVV10": 0.88, "PBEsol": 0.73}, "mean_from_the_free_atom_eV": {"r²SCAN": -6.46, "r²SCAN+rVV10": -6.69, "PBEsol": -7.64, "HSE06": -6.04, "DD-PBE0": -5.85}, "r²SCAN_lowest_sites": {"cell 1": {"from_its_crystal_eV": 1.03, "charge_correction_in_that_eV": 0.08, "film's_bonds_changed": {"broken": {"W–O": 14}, "made": {"W–O": 13}}, "neighbours_Å": "O 1.85, O 1.94, O 1.99, O 1.99", "guest's_Bader_charge_e": 1.31, "cell's_moment_μB": 0, "highest_filled_level": {"over_the_film's_valence_edge_eV": 2.04, "share_on_the_guest": 0.66}, "atoms_within_3.6_Å_of_the_guest_xyz": "O -1.00 0.49 -1.48; O 0.75 -1.44 -1.06; O -1.17 1.30 0.94; O 1.25 -0.47 1.48; O -2.72 -1.41 0.08; W 1.96 -1.81 2.35"}, "cell 2": {"charge_correction_in_that_eV": 0.14, "film's_bonds_changed": {"broken": {"W–O": 19}, "made": {"W–O": 13}}, "neighbours_Å": "O 1.95, O 1.98, O 2.00, O 2.00, O 2.00, O 2.01", "guest's_Bader_charge_e": 1.79, "cell's_moment_μB": 0.0}}}, "+2": {"mean_from_its_crystal_eV": {"r²SCAN+rVV10": -0.22, "PBEsol": -0.07}, "mean_from_the_free_atom_eV": {"r²SCAN": -7.57, "r²SCAN+rVV10": -7.79, "PBEsol": -8.44, "HSE06": -7.61, "DD-PBE0": -7.6}, "r²SCAN_lowest_sites": {"cell 1": {"charge_correction_in_that_eV": 0.29, "film's_bonds_changed": {"broken": {"W–O": 14}, "made": {"W–O": 13}}, "neighbours_Å": "O 1.88, O 1.99, O 2.00, O 2.01, O 2.42", "guest's_Bader_charge_e": 1.53, "cell's_moment_μB": 1.0, "guest's_Hirshfeld_moment_μB": 0.88, "highest_filled_level": {"over_the_film's_valence_edge_eV": 1.2, "share_on_the_guest": 0.48}, "atoms_within_3.6_Å_of_the_guest_xyz": "O -0.79 0.61 -1.59; O 0.77 -1.48 -1.08; O -1.01 1.46 0.92; O 1.32 -0.48 1.44; O -2.17 -1.07 0.03; W 2.16 -1.81 2.24"}, "cell 2": {"charge_correction_in_that_eV": 0.22, "film's_bonds_changed": {"broken": {"W–O": 19}, "made": {"W–O": 13}}, "neighbours_Å": "O 1.95, O 1.98, O 2.00, O 2.00, O 2.00, O 2.01", "guest's_Bader_charge_e": 1.8, "cell's_moment_μB": 1.0, "atoms_within_3.6_Å_of_the_guest_xyz": "O 1.17 -1.56 0.15; O 1.41 0.70 -1.19; O -1.38 -0.73 1.25; O 0.76 0.89 1.63; O -1.31 1.49 -0.26; O -0.93 -0.96 -1.50; W -2.45 0.54 1.88; W -0.22 -1.00 -3.14; O -1.55 2.03 2.27; O 3.40 0.35 0.56; W 3.16 1.06 -1.32"}}}, "+3": {"mean_from_its_crystal_eV": {"r²SCAN+rVV10": -1.17, "PBEsol": -0.99}, "mean_from_the_free_atom_eV": {"r²SCAN": -8.64, "r²SCAN+rVV10": -8.74, "PBEsol": -9.36, "HSE06": -9.28, "DD-PBE0": -9.37}, "r²SCAN_lowest_sites": {"cell 1": {"charge_correction_in_that_eV": 0.34, "film's_bonds_changed": {"broken": {"W–O": 20}, "made": {"W–O": 18}}, "neighbours_Å": "O 1.90, O 1.92, O 1.96, O 1.98, O 2.01", "guest's_Bader_charge_e": 1.81, "cell's_moment_μB": 0, "highest_filled_level": {"over_the_film's_valence_edge_eV": 1.03, "share_on_the_guest": 0.52}}, "cell 2": {"charge_correction_in_that_eV": 0.31, "film's_bonds_changed": {"broken": {"W–O": 19}, "made": {"W–O": 13}}, "neighbours_Å": "O 1.95, O 1.98, O 2.00, O 2.00, O 2.01, O 2.01", "guest's_Bader_charge_e": 1.81, "cell's_moment_μB": 0, "highest_filled_level": {"over_the_film's_valence_edge_eV": 0.79, "share_on_the_guest": 0.52}, "atoms_within_3.6_Å_of_the_guest_xyz": "O 1.17 -1.56 0.15; O 1.42 0.70 -1.19; O 0.77 0.89 1.62; O -1.38 -0.73 1.25; O -0.93 -0.95 -1.50; O -1.34 1.48 -0.23; W -2.44 0.55 1.88; W -0.22 -1.04 -3.14; O -1.53 2.03 2.30; O 3.41 0.33 0.56; W 3.17 1.04 -1.33"}}}}, "charges_with_no_value": {"−1": "In r²SCAN an electron lies in the film, away from the guest, in most or all of the cells.", "0": "In r²SCAN an electron lies in the film, away from the guest, in most or all of the cells."}, "doubts": ["Some of these results are doubtful; see the notes after them."], "notes_on_the_results": {"doubts": ["At charge +1 in cell 1, the film ends 0.54 eV lower in r²SCAN once the guest is taken out again, and that gain isn't counted.", "At charge +1 in cell 2, in r²SCAN, r²SCAN+rVV10, PBEsol, HSE06 and DD-PBE0, an electron lies in the film, away from the guest.", "At charge +1 in cell 2, the state in r²SCAN, r²SCAN+rVV10, HSE06 and DD-PBE0 has opposite spins on different atoms, but the structure was found without spin.", "At charge +1 in cell 2, a site that was lower only by the film's own settling was passed over.", "At charge +2 in cell 1, the film ends 0.54 eV lower in r²SCAN once the guest is taken out again, and that gain isn't counted.", "At charge +2 in cell 2, in r²SCAN, r²SCAN+rVV10, PBEsol, HSE06 and DD-PBE0, an electron lies in the film, away from the guest.", "At charge +3 in cell 1, the film ends 0.56 eV lower in r²SCAN once the guest is taken out again, and that gain isn't counted."]}, "run_times": ["the guest's starting places, by geometry alone, 2 runs: 11 s each on 4 vCPUs (Intel Xeon).", "relaxations with a learned potential, and not DFT, 20 runs (109 atoms): 7 to 21 s each on one shared H100.", "relaxations at each charge, in r²SCAN at the searches' cutoff, in our DFT code, 2 runs (109 atoms): 378 to 413 s each on one H100.", "relaxations at each charge, in r²SCAN at the searches' cutoff, in our DFT code, 10 runs (109 atoms): 1,219 to 3,337 s each on 4 vCPUs (AMD EPYC, AMD EPYC 9755, Intel Xeon).", "relaxations of the film with the guest taken out, in r²SCAN at the searches' cutoff, in our DFT code, 7 runs (108 atoms): 213 to 631 s each on 4 vCPUs (AMD EPYC, AMD EPYC 9755).", "single points in r²SCAN, with the search for lower states, in our DFT code, 7 runs (108 atoms): 120 to 361 s each on 8 vCPUs (AMD EPYC 9755).", "single points in r²SCAN, then r²SCAN+rVV10, then PBEsol, with the search for lower states, in our DFT code, 8 runs (108 to 109 atoms): 149 to 999 s each on 8 vCPUs (AMD EPYC, AMD EPYC 9755).", "single points in HSE06, then DD-PBE0, with the search for lower states, in our DFT code, 2 runs (108 atoms): 16 to 29 s each on one H200.", "single points in HSE06, then DD-PBE0, with the search for lower states, in our DFT code, 6 runs (109 atoms): 46 to 105 s each on one H100.", "the free atom in r²SCAN, in our DFT code (1 atoms): 272 s on 8 vCPUs (AMD EPYC).", "the free atom in r²SCAN+rVV10, in our DFT code (1 atoms): 353 s on 8 vCPUs (AMD EPYC).", "the free atom in PBEsol, in our DFT code (1 atoms): 389 s on 8 vCPUs (AMD EPYC).", "the free atom in HSE06, in our DFT code (1 atoms): 138 s on 8 vCPUs (AMD EPYC).", "the free atom in DD-PBE0, in our DFT code (1 atoms): 124 s on 8 vCPUs (Intel Xeon).", "the guest's own crystal, relaxed in r²SCAN, in our DFT code (1 atoms): 13 s on 8 vCPUs (AMD EPYC).", "the guest's own crystal, relaxed in r²SCAN+rVV10, in our DFT code (1 atoms): 15 s on 8 vCPUs (AMD EPYC).", "the guest's own crystal, relaxed in PBEsol, in our DFT code (1 atoms): 10 s on 8 vCPUs (AMD EPYC)."]}